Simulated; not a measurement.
{"formula": "La(CO3)F", "space_group": "P-62m", "property": "refractive index and optical absorption", "method": {"name": "r²SCAN by independent particles, moved to HSE06's gap, without excitons, local fields, phonons or spin–orbit coupling", "program": "dft", "known_error": "In our tests on 54 crystals with direct gaps over 1.2 eV, it missed the refractive index measured below the gap by 3% on average, while Abbe numbers were about a quarter too high, and absorption near the edge was often only half the measured."}, "notes": ["r²SCAN misplaces the f levels of La, so the transitions from or to them are unreliable.", "The onsets share the error of HSE06's gap. In our tests on 19 crystals other than halides to which it gave over 6 eV, HSE06 missed the measured gap, mostly an edge of absorption, by 0.65 eV on average, and was usually too narrow.", "The remaining notes are on the crystal's structure and ground state.", "The gap in r²SCAN is typically 20 to 30% too narrow, by our tests."], "caution": "Some of these results are doubtful; see the notes after them.", "structure": {"cell": {"a": 7.255, "c": 4.922}, "sites": [["La", "3f", 0.3272, 0, 0], ["C", "3g", 0.6014, 0, 0.5], ["O", "3g", 0.423, 0, 0.5], ["O", "6i", 0.6851, 0, 0.2714], ["F", "1a", 0, 0, 0], ["F", "2c", "1/3", "2/3", 0]], "relaxed_in": "r²SCAN", "starting_structure": "a calculated one from the Materials Project"}, "values": {"refractive_index_at_long_wavelengths": 1.7, "electronic_permittivity": 2.88, "refractive_index_at_589_nm": 1.71, "refractive_index_at_589_nm_by_polarisation": {"across c": 1.68, "along c": 1.77}, "birefringence_at_long_wavelengths": 0.083, "birefringence_at_589_nm": 0.087, "abbe_number": 69, "onset_of_direct_absorption_at_1_per_μm_eV": 7.05, "onset_above_band_gap_eV": 0.21, "onset_of_direct_absorption_at_10_per_μm_eV": 7.18, "direct_absorption_at_589_nm_per_μm": 0, "efficiency_of_an_ideal_solar_cell_0.5_μm_thick_by_direct_absorption_percent": 0.0}, "ground_state": {"method": "r²SCAN", "program": "dft", "energy_above_hull_meV_per_atom": 0, "magnetic_order": "none"}, "notes_on_the_results": {"notes": ["Every transition is moved up by 2.14 eV, which makes the least direct gap 7.03 eV, as in HSE06. The band gap in HSE06 is 6.84 eV, and without phonons nothing is absorbed between the two.", "The transition across r²SCAN's least direct gap, at Γ, is weak: its Kane energy 2|p|²/m is 0.03 eV, as a mean over polarisations (0.00 across c and 0.09 along c). Several states lie at each end, and the Kane energy is summed over those at one end. The first transition at that point whose mean Kane energy is 1 eV or more lies 2.32 eV higher.", "Some polarisation reaches 1 per μm at 7.03 eV, and at 7.13 eV all of them do, a spread of 0.10 eV. By axis, it is first reached at 7.13 eV across c and 7.03 eV along c.", "Up to 14 eV, the mean ε₂, smoothed, has peaks of 0.85 at 7.4 eV, 1.9 at 8.7 eV, 5.1 at 9.8 eV and 3.4 at 11.3 eV.", "Spin–orbit coupling, which is left out, narrows the band gap by 0.08 eV, and may move the onsets by as much."]}, "run_times": {"this_property": ["HSE06 single point with band energies (18 atoms, 36 k-points, bands at 2 k-points): 27 s on 16 vCPUs (AMD EPYC).", "r²SCAN single point with independent-particle optics, 2 runs (18 atoms, 96 k-points): 26 s (1 k-point for the optics, 69 empty bands) and 11 min (87 empty bands) on 4 vCPUs (Intel Xeon).", "Together these used 55 vCPU-minutes."]}}